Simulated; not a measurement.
{"formula": "Sb2O2S", "space_group": "P2_1/m", "property": "electric field gradients and quadrupole couplings", "method": {"name": "r²SCAN+rVV10", "program": "dft", "known_error": "In our tests on 74 crystals, 83 quadrupole couplings of various elements lay typically 10% from the measured ones, and within 25% four times in five, though small ones can be far off."}, "notes": ["The gradients are for atoms at rest. Vzz is the tensor's principal value of largest size. A coupling is the size of eQVzz/h, for the isotope's tabulated quadrupole moment Q (Stone, IAEA, INDC(NDS)-0833, 2021). A site's number counts its element's sites in the structure's order.", "Spin–orbit coupling is left out, which can move the gradients at and beside Sb. In our tests it moved some heavy elements' by next to nothing, and Bi's in Bi₂Se₃ by over half.", "The remaining notes are on the crystal's structure and ground state.", "The gap in r²SCAN+rVV10 is typically 20 to 30% too narrow, by our tests."], "structure": {"cell": {"a": 5.686, "b": 3.469, "c": 10.946, "beta": 101.26}, "sites": [["Sb", "2e", 0.0136, 0.25, 0.3105], ["Sb", "2e", 0.7531, 0.25, 0.9357], ["O", "2e", 0.1034, 0.25, 0.9349], ["O", "2e", 0.2408, 0.25, 0.1894], ["S", "2e", 0.7515, 0.25, 0.565]], "relaxed_in": "r²SCAN+rVV10", "starting_structure": "a calculated one from the Alexandria database"}, "values": {"sites": {"Sb1": {"Vzz_1e21_V_per_m2": -30.9, "asymmetry": 0.48, "Vzz_axis": "at 62° to its shortest bond (to O)", "isotope": "121Sb", "quadrupole_coupling_size_MHz": 406, "highest_NQR_line_MHz": 117}, "Sb2": {"Vzz_1e21_V_per_m2": -42.4, "asymmetry": 0.22, "Vzz_axis": "along a (towards a neighbouring O)", "isotope": "121Sb", "quadrupole_coupling_size_MHz": 557, "highest_NQR_line_MHz": 166}, "O1": {"Vzz_1e21_V_per_m2": 5.44, "asymmetry": 0.78, "isotope": "17O", "quadrupole_coupling_size_MHz": 3.37, "highest_NQR_line_MHz": 0.923}, "O2": {"Vzz_1e21_V_per_m2": -10.2, "asymmetry": 0.39, "isotope": "17O", "quadrupole_coupling_size_MHz": 6.33, "highest_NQR_line_MHz": 1.85}, "S": {"Vzz_1e21_V_per_m2": -15.2, "asymmetry": 0.13, "isotope": "33S", "quadrupole_coupling_size_MHz": 25.5, "highest_NQR_line_MHz": 12.8}}}, "ground_state": {"method": "r²SCAN+rVV10", "program": "dft", "energy_above_hull_meV_per_atom": 117, "magnetic_order": "none"}, "notes_on_the_results": {"notes": ["By Löwdin's projections, Sb1's p orbital along the axis of Vzz holds 0.98 electrons, and the two across it 0.67 each on average; Sb2's p orbital along the axis of Vzz holds 0.85 electrons, and the two across it 0.54 each on average. These counts move charge from anions to cations, so they compare only between sites with like neighbours, and to about 0.03 electron. In our tests such counts followed large changes of a gradient, but not always those of about 10%.", "The remaining notes are on the crystal's structure and ground state.", "Another structure of this formula, one built by analogy with a form of Bi₂O₂S, in space group Pnnm, whose strongest bonds, judged by their lengths, form a three-dimensional network, lies 28 meV per atom below the crystal."]}, "run_times": {"this_property": ["r²SCAN+rVV10 single point with electric field gradients (10 atoms, 210 k-points): 8 s on 16 vCPUs (AMD EPYC).", "r²SCAN+rVV10 single point (10 atoms, 210 k-points): 9 s on 16 vCPUs (AMD EPYC).", "Together these used 4.5 vCPU-minutes."]}}